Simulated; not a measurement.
{"formula": "SrSiN2", "space_group": "Pna2_1", "property": "refractive index and optical absorption", "method": {"name": "r²SCAN by independent particles, moved to HSE06's gap, without excitons, local fields, phonons or spin–orbit coupling", "program": "dft", "known_error": "In our tests on 54 crystals with direct gaps over 1.2 eV, it missed the refractive index measured below the gap by 3% on average, while Abbe numbers were about a quarter too high, and absorption near the edge was often only half the measured."}, "notes": ["The remaining notes are on the crystal's structure and ground state.", "The gap in r²SCAN is typically 20 to 30% too narrow, by our tests."], "structure": {"cell": {"a": 5.407, "b": 7.449, "c": 5.39}, "sites": [["Sr", "4a", 0.0815, 0.1176, 0], ["Si", "4a", 0.0522, 0.6266, 0.0177], ["N", "4a", 0.0031, 0.444, 0.8214], ["N", "4a", 0.1385, 0.1875, 0.4717]], "relaxed_in": "r²SCAN", "starting_structure": "a guess, made by putting other elements into another crystal's structure, and relaxing or resizing it with learned potentials"}, "values": {"refractive_index_at_long_wavelengths": 2.1, "electronic_permittivity": 4.41, "refractive_index_at_589_nm": 2.15, "refractive_index_at_589_nm_by_polarisation": {"along a": 2.17, "along b": 2.15, "along c": 2.14}, "birefringence_at_long_wavelengths": 0.027, "birefringence_at_589_nm": 0.033, "abbe_number": 29, "onset_of_direct_absorption_at_1_per_μm_eV": 4.63, "onset_above_band_gap_eV": 0.3, "onset_of_direct_absorption_at_10_per_μm_eV": 4.88, "direct_absorption_at_589_nm_per_μm": 0, "efficiency_of_an_ideal_solar_cell_0.5_μm_thick_by_direct_absorption_percent": 0.0}, "ground_state": {"method": "r²SCAN", "program": "dft", "energy_above_hull_meV_per_atom": 68, "magnetic_order": "none"}, "notes_on_the_results": {"notes": ["Every transition is moved up by 0.77 eV, which makes the least direct gap 4.33 eV, as in HSE06. That is also its band gap.", "The transition across r²SCAN's least direct gap, at Γ, is weak: its Kane energy 2|p|²/m is 0.12 eV, as a mean over polarisations (0.36 along a, 0.00 along b and 0.00 along c). The first transition at that point whose mean Kane energy is 1 eV or more lies 1.37 eV higher.", "Direct absorption that is under 1 per μm, but can still matter in a thick piece, begins at the least direct gap of 4.33 eV.", "Some polarisation reaches 1 per μm at 4.54 eV, and at 4.69 eV all of them do, a spread of 0.15 eV. By axis, it is first reached at 4.54 eV along a, 4.69 eV along b and 4.69 eV along c.", "Up to 11 eV, the mean ε₂, smoothed by 0.1 eV, has peaks of 5.8 at 7.5 eV and 4.9 at 9.5 eV.", "The onsets share the error of HSE06's gap. In our tests on crystals other than halides to which it gave 4 to 6 eV, HSE06 missed 14 measured band gaps by 0.4 eV on average, nearly always too narrow, and 28 edges of absorption by as much, either way.", "The remaining notes are on the crystal's structure and ground state.", "The crystal lies 68 meV per atom above another structure of this formula, a measured one (COD 4343851) in space group P2_1/c."]}, "run_times": {"this_property": ["HSE06 single point with band energies (16 atoms, 24 k-points, bands at 2 k-points): 8 s on 16 vCPUs (AMD EPYC).", "r²SCAN single point with independent-particle optics (16 atoms, 72 k-points, 36-point k-mesh for the optics, 116 bands, k·p interpolation between the k-points): 97 s on 4 vCPUs (Intel Xeon).", "r²SCAN single point with independent-particle optics (16 atoms, 72 k-points, 1 k-point for the optics, 48 empty bands): 34 s on 4 vCPUs (Intel Xeon).", "Together these used 11 vCPU-minutes."]}}